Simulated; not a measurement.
{"formula": "Li4Cu3CrO8", "space_group": "R-3m", "property": "relaxed structure and formation energy", "method": {"name": "r²SCAN", "program": "dft", "known_error": "On oxides and halides in our tests, it missed measured formation enthalpies by 0.07 eV per atom and volumes by 1% on average. Its competing phases and elements may have used any of our builds. Put on one zero, their energies agreed within 0.13 meV per atom in nine of ten, but about one magnetic run in fifty ended in another state."}, "notes": ["A learned potential took the relaxation's first steps, and DFT finished it. No distortion of lower symmetry was looked for, except any that an order of spins or orbitals brings, so the crystal may be unstable against one.", "The hull is built from a list of measured and predicted phases of these elements, in the same method. Most of those were relaxed by a learned potential and then loosely by DFT, which in a few left the potential's cell as it was.", "In our tests the cohesive energies of 22 transition metals missed by 0.4 eV per atom on average, and a compound carries its elements' errors in proportion.", "A label such as Li1 counts that element's sites, in the structure's order.", "The formation energy is relative to bcc Li, fcc Cu, antiferromagnetic bcc Cr and O₂ molecules.", "Our list of phases has no other structure of this formula, so none was compared.", "r²SCAN can choose the wrong magnetic order, or give one to a crystal that really has none."], "caution": "Some of these results are doubtful; see the notes after them.", "values": {"formation_energy_eV_per_atom": -1.563, "energy_above_hull_meV_per_atom": 53, "cohesive_energy_eV_per_atom": 4.33, "band_gap_eV": 0.32, "density_g_per_cm3": 4.82, "volume_Å3_per_atom": 8.58, "magnetic_order": "antiferromagnetic", "kind_of_order_is_decided_in_this_method": true, "net_moment_μB_per_formula_unit": 0.0, "dimensions_of_bonding": 3, "is_polar": false, "nearest_neighbours_Å": {"Cr–O": 1.96, "Cu–O": 2.0, "Li–O": 2.1}, "neighbours": {"Li1": "6 O at 2.14 Å [LiO₆ octahedron]", "Li2": "6 O at 2.10 Å [LiO₆ octahedron, angles 85 to 95°]", "Cu": "6 O at 2.00 Å [CuO₆ octahedron, angles 85 to 95°]", "Cr": "6 O at 1.96 Å [CrO₆ octahedron, angles 87 to 93°]", "O1": "3 Cu at 2.00 Å and 3 Li at 2.10 Å", "O2": "1 Cr at 1.96 Å, 2 Cu at 2.00 Å and 3 Li (2 at 2.10 and 1 at 2.14 Å)"}, "shortest_distances_of_other_pairs_Å": {"Li–Li": 2.89, "Cu–Cu": 2.89, "Cu–Cr": 2.89, "Li–Cu": 2.9, "Li–Cr": 2.9}, "lowest_mixture_of_other_formulas": [{"formula": "CuO", "space_group": "C2/c", "share_of_atoms": 0.312, "formation_energy_eV_per_atom": -0.771, "structure_is_from": "the Materials Project"}, {"formula": "Li3CrO4", "space_group": "Pmn2_1", "share_of_atoms": 0.25, "formation_energy_eV_per_atom": -2.207, "structure_is_from": "the Materials Project"}, {"formula": "Li2CrO4", "space_group": "R-3", "share_of_atoms": 0.219, "formation_energy_eV_per_atom": -2.143, "structure_is_from": "the Materials Project"}, {"formula": "Li3CuO3", "space_group": "P4_2/mnm", "share_of_atoms": 0.219, "formation_energy_eV_per_atom": -1.626, "structure_is_from": "the Materials Project"}], "energy_above_that_mixture_meV_per_atom": 53}, "structure": {"cell": {"a": 5.79, "c": 14.193}, "sites": [["Li", "3a", 0, 0, 0], ["Li", "9e", 0.5, 0, 0], ["Cu", "9d", 0.5, 0, 0.5], ["Cr", "3b", 0, 0, 0.5], ["O", "6c", 0, 0, 0.2437], ["O", "18h", 0.1639, 0.8361, 0.5755]], "relaxed_in": "r²SCAN", "before_relaxation": {"source": "a calculated one from the Alexandria database", "space_group": "R-3m", "cell": {"a": 5.889, "c": 14.423}, "sites": [["Li", "3a", 0, 0, 0], ["Li", "9e", 0.5, 0, 0], ["Cu", "9d", 0.5, 0, 0.5], ["Cr", "3b", 0, 0, 0.5], ["O", "6c", 0, 0, 0.2428], ["O", "18h", 0.1646, 0.8354, 0.5763]]}}, "notes_on_the_results": {"notes": ["Through its 6 O, Li1 shares edges with 6 Li and 6 Cu, and corners with 6 Cr. Through its 6 O, Li2 shares edges with 6 Li, 4 Cu and 2 Cr, and corners with 6 Cu. Through its 6 O, Cu shares edges with 6 Li, 4 Cu and 2 Cr, and corners with 6 Li. Through its 6 O, Cr shares edges with 6 Li and 6 Cu, and corners with 6 Li.", "Whether the band gap is direct is left open, since the calculated cell, of 32 atoms, is nearly 8 copies of a smaller one, whose bands it folds together.", "Without a U, the gap in r²SCAN of a compound with moments on an open d shell can be several times too narrow."]}, "run_times": {"relaxation_and_ground_state": ["The learned potential PET-OMat, first guess at the structure, which DFT may not use (16 atoms): 11 s on 4 vCPUs (AMD EPYC).", "r²SCAN single point, 4 runs (16 atoms): from 15 s to 30 s (both of those: 6×6×6 k-mesh, spin-polarised, light settings) on 4 vCPUs (Intel Xeon), summing to 84 s.", "r²SCAN single point, 11 runs (spin-polarised): from 8 s to 54 s (both of those: 32 atoms, 108 k-points, light settings) on 16 vCPUs, summing to 4.2 min.", "r²SCAN relaxation, 4 runs: from 11 s (16 atoms, 5×5×5 k-mesh, spin-polarised, 7 steps) to 29 s (16 atoms, 7×7×7 k-mesh, spin-polarised, 7 steps) on 16 vCPUs (Intel Xeon), summing to 73 s.", "r²SCAN single point with band energies, 2 runs (32 atoms, 200 k-points, spin-polarised): 20 s (bands at 19 k-points) and 30 s (bands at 68 k-points) on 16 vCPUs (Intel Xeon).", "Together these used 1.8 vCPU-hours."]}}